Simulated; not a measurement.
{"property": "core-level binding energies and their shifts (XPS)", "surface": "bare RuAl(110)", "species": "ClF3 (chlorine trifluoride), after a reaction on the surface. It is split into Cl (bonded to the surface's Al and Ru), F (bonded to the surface's Al and Ru) and 2 × F (bonded to the surface's Al). Within the adsorbate 3 Cl–F bonds opened.", "structure_from": "r²SCAN+rVV10 in our DFT code relaxed it, after a search with a learned potential. That search was for the whole adsorbate and met this product on the way, so other products may lie lower, and the barrier to it wasn't calculated. In that functional it lies at -11.61 eV from the clean slab and the free adsorbate.", "series": ["Core levels of the products of the adsorption of fluorinating gases on bare RuAl(110), changing the gas", "Core levels of the products of the adsorption of the compounds MF3 on bare RuAl(110), changing the central atom M", "Core levels of the products of the adsorption of ClF3 on bare silicides and aluminides, changing the compound"], "slab": "The slab was cut from the bulk crystal, with 4 atomic layers. The lowest 2 are held at the bulk's places. Here its cell has 32 Ru, 32 Al, Cl and 3 F in all, on 1.00 nm², which makes 1.00 of the added species per nm².", "definition": "A binding energy is the energy that takes one electron out of that atom's core shell, with the other electrons relaxed and the nuclei held, as in the main line of an X-ray photoelectron spectrum (XPS). It counts from the Fermi level. For a shift from a gas, the clean face's work function is added. A shift is this line less the other, so that a positive one is a higher binding energy. Its initial-state part is the change in the depth of the shell's Kohn–Sham level without a hole, and its final-state part is the rest, which is negative where the hole is better screened. Satellites, multiplets and vibrations are left out.", "method": "Plane-wave PAW DFT in VASP 6.6.1, in r²SCAN, RPBE and PBEsol, all on that one structure, with a cutoff of 450 eV, real-space projectors, Gaussian smearing of 0.15 eV, a Γ-centred 3×3 mesh, and the Coulomb kernel cut off across the vacuum. The PAW files are Ru, Al_GW, Cl_GW and F. Each energy is the difference of two self-consistent total energies, with and without the hole (ΔSCF). The hole is spherical and has no spin, and the rest of the core is frozen. The runs have no spin. The electron goes to the Fermi level. Our own classical correction, for a charge and its mirror image with the calculated dipole, takes out the repulsion of the hole's periodic images. Charges are Bader's, from critic2, and count the hole's own. They're only a rough guide to a shift, since a hole makes its atom's basin swell, and the border between two atoms of one element moves easily. So a species' gain of Bader electrons overstates what the hole draws from the slab, most of all where its atom is bonded to the surface. A bond here is a distance within about 0.4 Å of the sum of two covalent radii.", "scale": "The calculation gives only differences, so each functional is made to match one measured line of each element, which no shift depends on: Cl 2p3/2 at 207.39 eV in HCl gas (as given by Beach, 1985); F 1s at 694.31 eV in HF gas (as given by Beach, 1985); Ru 3d5/2 at 280 eV from the Fermi level in ruthenium (as given by the X-Ray Data Booklet); Al 2p3/2 at 72.7 eV from the Fermi level in aluminium (as given by Preobrajenski et al., 2021).", "known_errors": "Our lab check was on faces of metals, clean and with atoms or small molecules. r²SCAN missed 19 measured shifts of the substrate's own top atoms by 0.07 eV on average, or 20% of their mean size (RPBE by 0.06 eV and PBEsol by 0.06 eV), and by 0.1 at most, and had the right sign in 15 of the 15 of 0.2 eV or more. It missed 34 binding energies by 0.20 eV on average, or 0.05% (RPBE by 0.26 eV and PBEsol by 0.27 eV), and by 0.7 at most. In a change of those from one species or surface to another it missed by 0.29 eV, or 23% of the changes' mean size. That met our own marks. It had no case like this one, with such a species on this sort of substrate, so these values' errors may be larger. The scale of Ru and Al is set in a metallic crystal, and carries over to other materials less well. On such scales r²SCAN's binding energies of gases were off from measurements by -0.1 to +0.1 eV for Sn, -1.2 to -0.3 eV for Ti, -1.1 to -0.3 eV for Cr, +0.3 to +0.4 eV for Fe and +0.2 to +0.9 eV for Co (at most 0.3%), and no other element was tested. A distance between such a line and another element's has that error too, and shifts between like compounds should be surer. On the molecules by which we chose the PAW files, r²SCAN's shifts differed on average from those of all-electron PySCF, whose whole core relaxes, by 0.09 eV for Cl (3%; 7 molecules; 0.03 eV in the final-state part alone), 0.03 eV for F (3%; 8 molecules; 0.01 eV in the final-state part alone), 0.34 eV for Ru (5%; 3 molecules; 0.07 eV in the final-state part alone) and 0.15 eV for Al (6%; 6 molecules; 0.09 eV in the final-state part alone). In tests on Al, Cu or Ru, a line moved by 0.02 eV on average and 0.07 at most with the holes twice as far apart, at the same coverage (6 holes, in PBEsol); by 0.01 eV on average and 0.02 at most with a finer k-mesh (6 holes, in PBEsol); by 0.04 eV on average and 0.14 at most with a cutoff of 600 eV and exact projectors (6 holes, in r²SCAN). At the top of a tall species the holes' distance moved one by 0.11 eV. No thicker slab of a metal was tested. No shift of a surface species from a free molecule was checked against measurements, and such a one also has the error of the face's vacuum level. The lines are for this coverage, and include the field of the species in the other cells. In three PBEsol tests outside metals, a quarter of the coverage moved a line by 0.14 to 0.37 eV, or 14 to 27% of the species' change to the vacuum level. A line also depends on its structure: bonds 0.02 Å shorter moved one molecule's Hf 4f by 0.22 eV.", "not_calculated": "The lines of 1 further sort of atom in or beside the species.", "substrate": {"about": "Its own lines are of a hole in a supercell of 128 atoms of the bulk crystal, at the slab's calculated lattice. The scales' crystals have lattices of their own, so even a pure metal's line can differ a little from the one that sets its scale.", "binding_energy_eV": {"Ru 3d5/2": {"r²SCAN": 278.67, "RPBE": 278.71, "PBEsol": 278.68}, "Al 2p3/2": {"r²SCAN": 71.62, "RPBE": 71.71, "PBEsol": 71.67}}, "clean_face's_work_function_eV": {"r²SCAN": 4.75, "RPBE": 4.58, "PBEsol": 4.8}, "work_function_with_the_species_in_r²SCAN_eV": 5.26}, "lines": [{"line": "Cl 2p3/2", "atom": "Cl1", "which_is": "Cl, bonded to Al and 2 Ru of the surface", "atoms_like_it_with_itself": 1, "bond_lengths_ang": {"surface Al": [2.33], "surface Ru": [2.53, 2.54]}, "height_over_the_clean_face's_outermost_heavy_atom_ang": 1.9, "binding_energy_eV": {"r²SCAN": 198.79, "RPBE": 198.85, "PBEsol": 198.89}, "shifts": [{"from": "free ClF3's Cl bonded to 3 F", "eV": {"r²SCAN": -9.25, "RPBE": -9.06, "PBEsol": -8.89}, "initial-state_part_in_r²SCAN_eV": -5.38, "final-state_part_in_r²SCAN_eV": -3.87}], "in_r²SCAN": {"bader_charge_without_and_with_the_hole_e": [-0.65, -0.11], "species'_gain_of_bader_electrons_with_the_hole": 0.48, "correction_for_the_hole's_images_already_included_eV": -0.01}}, {"line": "F 1s", "atom": "F2", "which_is": "F, bonded to Al of the surface", "atoms_like_it_with_itself": 2, "bond_lengths_ang": {"surface Al": [1.75]}, "height_over_the_clean_face's_outermost_heavy_atom_ang": 1.5, "binding_energy_eV": {"r²SCAN": 684.12, "RPBE": 684.06, "PBEsol": 684.16}, "shifts": [{"from": "free ClF3's F bonded to Cl (the mean of 3 such atoms, at 693.16 eV in r²SCAN, which lie from 692.35 to 694.77)", "eV": {"r²SCAN": -4.29, "RPBE": -4.35, "PBEsol": -4.22}, "initial-state_part_in_r²SCAN_eV": -1.53, "final-state_part_in_r²SCAN_eV": -2.76}], "in_r²SCAN": {"bader_charge_without_and_with_the_hole_e": [-0.83, -0.1], "species'_gain_of_bader_electrons_with_the_hole": 0.31, "range_of_the_like_atoms'_initial-state_shifts_from_this_one_eV": [0.0, 0.08], "correction_for_the_hole's_images_already_included_eV": -0.01}}, {"line": "F 1s", "atom": "F3", "which_is": "F, bonded to Al and Ru of the surface", "atoms_like_it_with_itself": 1, "bond_lengths_ang": {"surface Al": [1.76], "surface Ru": [2.43]}, "height_over_the_clean_face's_outermost_heavy_atom_ang": 1.5, "binding_energy_eV": {"r²SCAN": 684.19, "RPBE": 684.13, "PBEsol": 684.23}, "shifts": [{"from": "free ClF3's F bonded to Cl (the mean of 3 such atoms, at 693.16 eV in r²SCAN, which lie from 692.35 to 694.77)", "eV": {"r²SCAN": -4.22, "RPBE": -4.28, "PBEsol": -4.15}, "initial-state_part_in_r²SCAN_eV": -1.45, "final-state_part_in_r²SCAN_eV": -2.77}], "in_r²SCAN": {"bader_charge_without_and_with_the_hole_e": [-0.83, -0.1], "species'_gain_of_bader_electrons_with_the_hole": 0.32, "correction_for_the_hole's_images_already_included_eV": -0.01}}, {"line": "Ru 3d5/2", "atom": "Ru4", "which_is": "surface Ru bonded to 6 Al and 4 Ru, and to Cl of the species", "atoms_like_it_with_itself": 2, "bond_lengths_ang": {"Al": [2.48, 2.51, 2.54, 2.58, 2.64, 2.72], "Ru": [2.76, 2.94, 3.01, 3.23], "species Cl": [2.53]}, "height_over_the_clean_face's_outermost_heavy_atom_ang": 0.0, "binding_energy_eV": {"r²SCAN": 278.54, "RPBE": 278.58, "PBEsol": 278.57}, "shifts": [{"from": "the substrate's own line", "eV": {"r²SCAN": -0.13, "RPBE": -0.13, "PBEsol": -0.11}, "initial-state_part_in_r²SCAN_eV": -0.04, "final-state_part_in_r²SCAN_eV": -0.09}], "in_r²SCAN": {"bader_charge_without_and_with_the_hole_e": [-1.57, -1.45], "correction_for_the_hole's_images_already_included_eV": 0.0}}, {"line": "Al 2p3/2", "atom": "Al5", "which_is": "surface Al bonded to 6 Ru and 3 Al, and to Cl of the species", "atoms_like_it_with_itself": 1, "bond_lengths_ang": {"Ru": [2.52, 2.53, 2.57, 2.57, 2.71, 2.72], "Al": [2.83, 2.99, 3.0], "species Cl": [2.33]}, "height_over_the_clean_face's_outermost_heavy_atom_ang": 0.0, "binding_energy_eV": {"r²SCAN": 72.28, "RPBE": 72.34, "PBEsol": 72.31}, "shifts": [{"from": "the substrate's own line", "eV": {"r²SCAN": 0.66, "RPBE": 0.63, "PBEsol": 0.64}, "initial-state_part_in_r²SCAN_eV": 0.78, "final-state_part_in_r²SCAN_eV": -0.12}], "in_r²SCAN": {"bader_charge_without_and_with_the_hole_e": [1.9, 0.62], "correction_for_the_hole's_images_already_included_eV": 0.0}}, {"line": "Ru 3d5/2", "atom": "Ru6", "which_is": "surface Ru bonded to 6 Al and 4 Ru, and to F of the species", "atoms_like_it_with_itself": 1, "bond_lengths_ang": {"Al": [2.48, 2.52, 2.57, 2.58, 2.62, 2.75], "Ru": [2.71, 2.93, 2.97, 3.22], "species F": [2.43]}, "height_over_the_clean_face's_outermost_heavy_atom_ang": 0.0, "binding_energy_eV": {"r²SCAN": 278.47, "RPBE": 278.52, "PBEsol": 278.52}, "shifts": [{"from": "the substrate's own line", "eV": {"r²SCAN": -0.19, "RPBE": -0.19, "PBEsol": -0.17}, "initial-state_part_in_r²SCAN_eV": -0.06, "final-state_part_in_r²SCAN_eV": -0.13}], "in_r²SCAN": {"bader_charge_without_and_with_the_hole_e": [-1.48, -1.37], "correction_for_the_hole's_images_already_included_eV": 0.0}}, {"line": "Al 2p3/2", "atom": "Al7", "which_is": "surface Al bonded to 6 Ru and 3 Al, and to F of the species", "atoms_like_it_with_itself": 1, "bond_lengths_ang": {"Ru": [2.51, 2.55, 2.56, 2.58, 2.75, 2.78], "Al": [2.84, 3.0, 3.02], "species F": [1.76]}, "height_over_the_clean_face's_outermost_heavy_atom_ang": 0.0, "binding_energy_eV": {"r²SCAN": 72.28, "RPBE": 72.35, "PBEsol": 72.31}, "shifts": [{"from": "the substrate's own line", "eV": {"r²SCAN": 0.66, "RPBE": 0.64, "PBEsol": 0.64}, "initial-state_part_in_r²SCAN_eV": 0.64, "final-state_part_in_r²SCAN_eV": 0.02}], "in_r²SCAN": {"bader_charge_without_and_with_the_hole_e": [1.99, 0.85], "correction_for_the_hole's_images_already_included_eV": 0.0}}], "agreement_of_the_functionals": {"shifts_whose_sign_they_agree_on": 7, "shifts_whose_sign_they_disagree_on": 0, "their_mean_span": "0.10 eV, or 4% of the shifts' mean size"}, "clean_face's_top_atoms'_binding_energies_in_r²SCAN_eV": ["Ru bonded to 6 Al and 4 Ru, 0.0 Å deep: 278.53", "Al bonded to 6 Ru and 4 Al, 0.0 Å deep: 71.71", "Al bonded to 8 Ru and 6 Al, 2.1 Å deep: 71.68", "Ru bonded to 8 Al and 6 Ru, 2.1 Å deep: 278.81"], "structure": {"about": "In Å, with z along the outward normal. The atoms with lines are numbered, and the rest of the species and the slab's nearest atoms follow.", "cell_ang": [[11.907, 0.0, 0.0], [-5.954, 8.42, 0.0], [0.0, 0.0, 19.0]], "atoms": ["Cl1 0.00 0.00 0.00", "F2 -5.92 0.41 -0.41", "F3 2.94 1.94 -0.41", "Ru4 1.37 -1.02 -1.87", "Al5 -0.01 1.32 -1.92", "Ru6 1.60 3.32 -1.90", "Al7 2.96 0.92 -1.84", "F -3.02 1.94 -0.42", "Al -5.97 1.40 -1.85", "Al -2.98 0.92 -1.84", "Ru -4.33 3.35 -1.90", "Ru -4.62 -1.03 -1.90", "Ru -1.62 3.32 -1.91", "Ru 4.32 3.35 -1.91", "Al 2.98 -2.91 -1.94", "Al -0.01 5.20 -1.94", "Ru -7.31 -1.03 -1.91", "Ru -1.51 1.16 -3.94", "Al 2.96 3.27 -4.03", "Ru 1.49 1.16 -3.94", "Al -0.01 -0.96 -4.00", "Ru -1.39 -1.02 -1.87", "Ru 4.45 1.16 -3.91", "Al 2.95 5.51 -1.94", "Al -0.01 -3.19 -1.95", "Al -0.01 3.27 -3.97", "Al 2.97 -0.96 -3.97", "Ru 1.47 5.36 -3.99", "Ru 1.48 -3.05 -3.99"]}, "run_times": ["the ground state of a slab in VASP, in PBEsol and then RPBE and then r²SCAN (68 atoms): 659 s on 16 vCPUs (Intel Xeon).", "a core hole of a slab in VASP, in PBEsol and then RPBE and then r²SCAN, 7 runs (68 atoms): 621 to 1,314 s each on 16 vCPUs (AMD EPYC, Intel Xeon)."]}